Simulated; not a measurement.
{"formula": "K2Na2P2S6", "space_group": "C2/m", "property": "orbital make-up of the electronic states", "method": {"name": "r²SCAN+rVV10, with Löwdin's projections of the states", "program": "our DFT code", "known_error": "In our tests on 61 crystals, our DFT code and VASP agreed within 0.05 eV on a centre and 1 point on a share nine times in ten, but another choice of orbitals often changes a share by 10 to 60% of itself, and typically moves a centre by 0.1 eV, or by 0.3 for an early metal's d and 0.7 for a metal's p."}, "notes": ["Our DFT code projects the states on free atoms' orbitals, made orthogonal by Löwdin's method, and our own script averages over energy, so counts and shares are approximate.", "A shell's centre is the mean energy of the middle 80% of its filled states, over all its element's atoms, and its marks are the means around their 10% and 90% points. Its count includes its share of the bonds, so a formally empty shell has one too.", "Energies are from the valence-band top, and states are counted down to −17 eV. A shell may have gaps between its marks, so its centre is a mean and needn't be a level. Weight in a distant band can pull a mark far out, and the centre too.", "The shares of the highest filled and the lowest empty state are means over any states that are degenerate with them. Those within 0.3 eV can differ, since a flatter band nearby can outweigh that state.", "The remaining notes are on the crystal's structure and ground state.", "The gap in r²SCAN+rVV10 is typically 20 to 30% too narrow, by our tests."], "caution": "Some of these results are doubtful; see the notes after them.", "values": {"filled_shells": {"K 3p": {"electrons_per_atom": 6.0, "centre_eV": -13.13, "lower_mark_eV": -13.4, "upper_mark_eV": -12.8}, "P 3p": {"electrons_per_atom": 2.9, "centre_eV": null, "lower_mark_eV": null, "upper_mark_eV": -3.0}, "S 3p": {"electrons_per_atom": 4.8, "centre_eV": -1.86, "lower_mark_eV": -5.2, "upper_mark_eV": -0.4}}, "shares_within_0.3_eV_of_the_valence_band_top_percent": {"S 3p": 99, "the rest": 1}, "shares_within_0.3_eV_of_the_conduction_band_bottom_percent": {"S 3p": 35, "P 3p": 10, "the rest": 54}, "shares_of_the_highest_filled_state_percent": {"S 3p": 99, "the rest": 1}, "shares_of_the_lowest_empty_state_percent": {"S 3p": 21, "P 3p": 13, "the rest": 65}}, "structure": {"cell": {"a": 6.729, "b": 11.407, "c": 8.196, "beta": 107.08}, "sites": [["K", "4g", 0, 0.1866, 0], ["Na", "4h", 0, 0.3355, 0.5], ["P", "4i", 0.0536, 0, 0.6443], ["S", "4i", 0.2097, 0, 0.2817], ["S", "8j", 0.2247, 0.148, 0.7117]], "relaxed_in": "r²SCAN+rVV10", "starting_structure": "a calculated one, made by putting other elements into a structure from the Materials Project or the Crystallography Open Database and relaxing it with the learned potential PET-OMat"}, "ground_state": {"method": "r²SCAN+rVV10", "program": "our DFT code", "energy_above_hull_meV_per_atom": 9, "magnetic_order": "none"}, "notes_on_the_results": {"notes": ["Part of P 3p lies far down, among the s bands, which pull its lower mark down to −12.6 eV, and can pull its centre too, which comes out at −6.85 eV, so neither is given as a value.", "The highest energy at which K 3p holds most of the states is −12.93 eV, and the next band begins 0.35 eV above that.", "The rest of the states lies in shells that aren't named, such as most elements' outer s, or in no orbital, as between the atoms. At the conduction-band bottom it is so large that the named shells are a poor description. Most metals' empty p shells aren't projected on, so their neighbours' counts and shares take in part of that weight."]}, "run_times": {"this_property": ["Our DFT code, r²SCAN+rVV10 single point with density of states (12 atoms, 100 k-points, 700-point k-mesh for the density of states): 44 s on 16 vCPUs (Intel Xeon)."]}}